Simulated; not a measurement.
{"formula": "BaSrZr2O6", "space_group": "P4/mmm", "property": "electric field gradients and quadrupole couplings", "method": {"name": "r²SCAN", "program": "dft", "known_error": "In our tests on 74 crystals, 83 quadrupole couplings of various elements lay typically 10% from the measured ones, and within 25% four times in five, though small ones can be far off."}, "notes": ["The gradients are for atoms at rest. Vzz is the tensor's principal value of largest size. A coupling is the size of eQVzz/h, for the isotope's tabulated quadrupole moment Q (Stone, IAEA, INDC(NDS)-0833, 2021). A site's number counts its element's sites in the structure's order.", "The remaining notes are on the crystal's structure and ground state.", "The gap in r²SCAN is typically 20 to 30% too narrow, by our tests."], "structure": {"cell": {"a": 4.176, "c": 8.352}, "sites": [["Ba", "1a", 0, 0, 0], ["Sr", "1b", 0, 0, 0.5], ["Zr", "2h", 0.5, 0.5, 0.2534], ["O", "1c", 0.5, 0.5, 0], ["O", "1d", 0.5, 0.5, 0.5], ["O", "4i", 0, 0.5, 0.2567]], "relaxed_in": "r²SCAN", "starting_structure": "a calculated one from the Materials Project"}, "values": {"sites": {"Ba": {"Vzz_1e21_V_per_m2": 0.45, "asymmetry": 0.0, "isotope": "137Ba", "quadrupole_coupling_size_MHz": 2.58, "highest_NQR_line_MHz": 1.29}, "Sr": {"Vzz_1e21_V_per_m2": -0.189, "asymmetry": 0.0, "isotope": "87Sr", "quadrupole_coupling_size_MHz": 1.4, "highest_NQR_line_MHz": 0.233}, "Zr": {"Vzz_1e21_V_per_m2": -0.06, "asymmetry": 0.0, "isotope": "91Zr", "quadrupole_coupling_size_MHz": 0.257, "highest_NQR_line_MHz": 0.077}, "O1": {"Vzz_1e21_V_per_m2": -1.38, "asymmetry": 0.0, "Vzz_axis": "along c (towards a neighbouring Zr)", "isotope": "17O", "quadrupole_coupling_size_MHz": 0.854, "highest_NQR_line_MHz": 0.256}, "O2": {"Vzz_1e21_V_per_m2": -1.93, "asymmetry": 0.0, "Vzz_axis": "along c (towards a neighbouring Zr)", "isotope": "17O", "quadrupole_coupling_size_MHz": 1.2, "highest_NQR_line_MHz": 0.359}, "O3": {"Vzz_1e21_V_per_m2": -1.72, "asymmetry": 0.01, "Vzz_axis": "at right angles to c (towards a neighbouring Zr)", "isotope": "17O", "quadrupole_coupling_size_MHz": 1.06, "highest_NQR_line_MHz": 0.319}}}, "ground_state": {"method": "r²SCAN", "program": "dft", "energy_above_hull_meV_per_atom": 25, "magnetic_order": "none"}, "notes_on_the_results": {"notes": ["By Löwdin's projections, O1's p orbital along the axis of Vzz holds 1.67 electrons, and the two across it 1.67 each on average; O2's p orbital along the axis of Vzz holds 1.66 electrons, and the two across it 1.67 each on average; O3's p orbital along the axis of Vzz holds 1.66 electrons, and the two across it 1.67 each on average. These counts move charge from anions to cations, so they compare only between sites with like neighbours, and to about 0.03 electron. In our tests an imbalance of under 0.2 electron followed the gradient poorly."]}, "run_times": {"this_property": ["r²SCAN single point with electric field gradients (10 atoms, 294 k-points): 9 s on 4 vCPUs (AMD EPYC).", "r²SCAN single point (10 atoms, 294 k-points): 12 s on 4 vCPUs (AMD EPYC).", "Together these used 84 vCPU-seconds."]}}